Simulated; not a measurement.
{"formula": "Cs3CaNp2O9", "space_group": "P3m1", "property": "Mössbauer parameters", "of": {"nucleus": "237Np"}, "method": {"name": "r²SCAN", "program": "dft", "known_error": "In our tests its isomer shifts missed 6 measured ones by 6 mm/s on average, of a range of 92."}, "notes": ["The parameters are for atoms at rest. They are calculated with harder PAW data than usual. Velocities are for the γ ray of 59.54 keV. They are calculated without the U, on the structure and in the magnetic order that r²SCAN+U gave. The coupling is eQVzz, for the ground level's tabulated quadrupole moment Q of +3886 mb (Stone, IAEA, INDC(NDS)-0833, 2021). A site's number counts its element's sites in the structure's order.", "The isomer shift is against NpAl₂, from the density at the nucleus by a straight line that is fitted to the measured shifts of 6 sites. So few sites, of which only one is in a metal, make the known error itself unsure. The one of Np(VI) was missed by 16 mm/s when it was left out of the fit. We haven't compared this nucleus's calculated couplings with measured ones.", "Spin–orbit coupling is left out, which can move the gradients at and beside Np. In our tests it moved some heavy elements' by next to nothing, and Bi's in Bi₂Se₃ by over half.", "The gradients are those of the magnetic state, whose order, uneven filling of the orbitals or slight distortion can give a site a gradient or an asymmetry that the structure's symmetry forbids.", "The remaining notes are on the crystal's structure and ground state.", "The ground state's moments on neptunium are the spins alone, without the orbital moments that spin–orbit coupling brings. The real moments on neptunium, and their order, may be quite different, or they may vanish.", "With spin–orbit coupling a gap in r²SCAN+U is usually too narrow, so it needn't be nearer the real one than the gap without.", "r²SCAN+U can choose the wrong magnetic order, or give one to a crystal that really has none.", "With a U, an order of the f orbitals can distort a crystal far more than it really does."], "caution": "The crystal's structure or ground state is in some doubt; see the notes after the results.", "structure": {"cell": {"a": 6.226, "c": 7.64}, "sites": [["Cs", "1a", 0, 0, 0], ["Cs", "1b", "1/3", "2/3", 0.3416], ["Cs", "1c", "2/3", "1/3", 0.6569], ["Ca", "1a", 0, 0, 0.5058], ["Np", "1b", "1/3", "2/3", 0.8369], ["Np", "1c", "2/3", "1/3", 0.1588], ["O", "3d", 0.1824, 0.8176, 0.6891], ["O", "3d", 0.505, 0.495, 0.0032], ["O", "3d", 0.8157, 0.1843, 0.308]], "relaxed_in": "r²SCAN+U (U = 1 eV on Np)", "starting_structure": "a calculated one from the Alexandria database"}, "values": {"sites": {"Np1": {"isomer_shift_mm_per_s": -56, "quadrupole_coupling_mm_per_s": null}, "Np2": {"isomer_shift_mm_per_s": -78, "quadrupole_coupling_mm_per_s": null}}, "mean_isomer_shift_mm_per_s": -67}, "ground_state": {"method": "r²SCAN+U", "program": "dft", "energy_above_hull_meV_per_atom": 94, "magnetic_order": "ferromagnetic", "kind_of_order_is_decided_in_this_method": false}, "notes_on_the_results": {"notes": ["At Np1 the calculation gives a quadrupole coupling eQVzz of +32.07 mm/s, from Vzz = +16.4 along c and η = 0, with Vzz in 10²¹ V/m².", "At Np2 the calculation gives a quadrupole coupling eQVzz of +17.90 mm/s, from Vzz = +9.15 along c and η = 0, with Vzz in 10²¹ V/m².", "No quadrupole coupling is given as a value, since the f shell may be partly filled, and this calculation can't be relied on for which of its orbitals are filled.", "No hyperfine field is given, since at Np it usually comes mostly from the 5f electrons' orbital moment, which needs spin–orbit coupling.", "The remaining notes are on the crystal's structure and ground state.", "The crystal's relaxation began in space group P-3m1 with 15 atoms in the primitive cell, and didn't keep that symmetry.", "The magnetic order is undecided, since the lowest states are too close to rank with confidence.", "The electrons with a U may settle in several states, and this is the lowest that a search found in this cell."]}, "run_times": {"this_property": ["r²SCAN single point, 2 runs (15 atoms, spin-polarised): 50 s (36 k-points) and 81 s (144 k-points) on 4 vCPUs (Intel Xeon).", "r²SCAN single point with electric field gradients (15 atoms, 144 k-points, spin-polarised, 800 eV cutoff): 3.9 min on 4 vCPUs (Intel Xeon).", "Together these used 24 vCPU-minutes."]}}